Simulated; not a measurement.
{"film": "amorphous In–Zn oxide (In:Zn = 1:2)", "defect": "one added H", "method": "Plane-wave PAW DFT in VASP 6.6.1, with the potentials In_d, Ga_d_GW, Zn, O and H, at 450 eV, in a periodic amorphous cell of about 72 metal atoms, made self-consistent at the one k-point (¼, ¼, ¼). Each run begins with a rough one in PBEsol, which in a charged cell gives a BRMIX warning, as it starts from neutral atoms. Every run is a single point at a structure that r²SCAN relaxed in our DFT code, in a cell that a learned potential had quenched. A defect's structure is a minimum from a search about one site. It needn't be the lowest there, nor its charge the stable one. The cell has one defect for about 100 O, and a uniform background cancels any charge. Its O are matched to the perfect film's by the least movement, which also names any vacant site, and a distance from the defect is from the nearest of that site and its H. r²SCAN and LAK are meta-GGAs, and HSE06 is a screened hybrid. A quadrupole coupling, as NMR sees it, is C_Q = eQV_zz/h, where V_zz is the largest principal value in size of the electric field gradient at the nucleus, with the atoms at rest and no spin. η is that tensor's asymmetry, from 0 to 1, and near 1 the sign of C_Q means little. Q is 2.85783 for ²H, −25.58 for ¹⁷O, 772 for ¹¹⁵In, 107 for ⁷¹Ga and 122 for ⁶⁷Zn, in mb (Pyykkö, Mol. Phys. 116, 1328, 2018), the last good to 8%. The cores are frozen, so their polarisation is left out. The atoms described are any H, any hydroxyl's O, the nearest metal to any H on metal and, where electrons are trapped, the nearby metal or pair of metals whose spheres gain most s electrons in r²SCAN. Beside an H, those must also match the metals that hold the electrons in our DFT code. If that leaves no O or no metal, the most changed one is added, which is that within 4 Å whose 1s level the defect moves most, up or down. In, Ga and Zn count as bonded to O within 2.65, 2.35 and 2.5 Å, and to H within 2.45, 2.2 and 2.25, and H to O within 1.3.", "film's_making": "The film is modelled by 7 cubic, periodic and stoichiometric cells of 156 atoms, with no surface and no hydrogen of their own. A learned potential cooled each from a melt, at 10 K/ps from 1,900 to 700 K, at no pressure. 1 more of this film's cells was dropped for beginning to crystallise. r²SCAN relaxed the cells to zero pressure, though a cube keeps a shear stress of about 1 GPa, and aged them: it put a vacancy (neutral, and +2) or a proton at each O, or a hydride beside each metal atom, relaxed, undid that and relaxed again, and kept any form that was over 0.04 eV lower with no O–O or metal–metal bond. A wider search can still find lower ones. A sputtered or ALD film isn't made so, and its structure may differ.", "known_errors": "Against PySCF's r²SCAN with all electrons in 11 small molecules, the gradients at In, Ga and Zn were on average 10 to 12% too small with the usual potentials, and 2 to 4% with semicore ones, which free the next s and p shells. With either they were about 4% too small at O, and 3% too large at H. In four cells of amorphous InGaZnO₄, semicore potentials raised In's by 10%, Ga's by 9% and Zn's by 4%. No value here is corrected for that. In five defects' cells with the usual potentials, a cutoff of 600 eV or four k-points moved an element's in r²SCAN by under 1% on average. No larger cell was tried, and no second code has repeated a film.", "lab_check": "Against seven measured couplings of Zn, Ga and O in crystalline oxides and hydroxides, r²SCAN's median miss was 20%, which misses our bar of 15%, LAK's 20% and HSE06's 18%. r²SCAN's were 20 to 26% too small at three Ga, 43% at the one Zn, and up to 17% too large at three O. With semicore potentials, which we tried afterwards, its median miss was 18%. We found none at In or H, or in a film.", "series": "Quadrupole couplings: added H atoms in amorphous In–Zn oxide (In:Zn = 1:2)", "cell": {"name": "cell 6, site 130", "atoms_with_no_defect": "In24 Zn48 O84", "side_Å": 12.61, "film's_density_g/cm³": 6.17}, "charge": "−1", "hydrogen_is": "H on metal", "atoms_within_4_Å_of_the_defect_or_described_below,_by_their_numbers_in_this_cell,_xyz_in_Å": "H 156: 0.00 0.00 0.00; Zn 68: -0.95 -0.38 -1.23; Zn 63: 0.39 -1.51 0.67; O 127: -0.56 -0.33 2.65; O 136: -1.45 1.36 -2.02; O 112: 1.71 -2.13 -0.79; O 91: 2.09 -1.25 1.77; O 118: 1.94 1.94 1.25; O 130: -0.80 -2.96 0.56; O 129: 2.06 1.24 -2.00; O 90: -0.04 -0.58 -3.09; Zn 32: -1.24 1.49 2.53; Zn 30: 1.79 2.59 -0.60; Zn 55: 0.35 1.38 -2.91; O 149: -2.49 -1.42 -1.52; O 155: -1.68 2.66 0.96; In 21: 1.48 0.44 2.92; In 8: 1.86 -1.35 -2.73; In 0: 3.40 -1.28 0.10; In 14: -1.88 3.18 -1.20; O 87: 0.23 3.80 -0.86", "about_this_form": ["This form came from a search for H on metal, which usually isn't the lowest at this charge: in r²SCAN a hydroxyl beside a metal–metal bond is often lower."], "nuclei": [{"nucleus": "²H of atom 156", "is": "an H on metal", "neighbours_(and_how_many_O_each_metal_has)": "Zn at 1.60 Å (3 O), Zn at 1.69 Å (4 O); nearest O at 2.73 and 2.84 Å", "C_Q_MHz": {"r²SCAN": 0.051, "LAK": 0.053, "HSE06": 0.052}, "η": {"r²SCAN": 0.92, "LAK": 0.91, "HSE06": 0.93}}, {"nucleus": "¹⁷O of atom 127", "is": "the most changed O within 4 Å", "neighbours_(and_how_many_O_each_metal_has)": "Zn at 1.94 Å (4 O), In at 2.14 Å (5 O), In at 2.19 Å (6 O), Zn at 2.50 Å (4 O)", "from_the_defect_Å": 2.73, "in_the_perfect_film": "Zn at 1.98 Å (4 O), Zn at 2.03 Å (4 O), In at 2.20 Å (5 O), In at 2.24 Å (6 O)", "moved_from_there_Å": 0.17, "in_the_perfect_film_in_r²SCAN": {"C_Q_MHz": 2.42, "η": 0.52}, "C_Q_MHz": {"r²SCAN": -2.3, "LAK": -2.17, "HSE06": -2.45}, "η": {"r²SCAN": 0.7, "LAK": 0.68, "HSE06": 0.64}}, {"nucleus": "⁶⁷Zn of atom 68", "is": "the nearest metal to an H on metal", "neighbours": "O at 1.88, 1.98 and 2.08 Å; H at 1.60 Å; nearest metal Zn at 2.58 Å", "from_the_defect_Å": 1.6, "in_the_perfect_film": "O at 1.87, 1.97, 2.00 and 2.09 Å; nearest metal Zn at 2.75 Å", "moved_from_there_Å": 0.31, "in_the_perfect_film_in_r²SCAN": {"C_Q_MHz": 26.6, "η": 0.68}, "C_Q_MHz": {"r²SCAN": 26.2, "LAK": 26.6, "HSE06": 27.2}, "η": {"r²SCAN": 0.96, "LAK": 0.95, "HSE06": 0.99}}], "other_atoms_within_4_Å": {"columns": "the atom (and its neighbours), its distance from the defect in Å, C_Q in MHz in the perfect film in r²SCAN, the same here in r²SCAN, LAK and HSE06, and η here in r²SCAN", "rows": ["Zn 63 (4 O and 1 H, was 4 O) 1.69 29.3 -17.0 -17.1 -17.8 0.79", "O 136 (InZn3) 2.84 -2.08 -2.32 -2.13 -2.53 0.68", "O 112 (In2Zn2) 2.84 5.52 0.52 0.50 0.59 0.83", "O 91 (In2Zn2) 3.01 -2.56 -1.98 -1.87 -2.09 0.49", "O 118 (InZn3) 3.02 -2.15 -2.14 -1.98 -2.26 0.13", "O 130 (Zn3) 3.12 -2.96 2.77 2.54 2.91 0.68", "O 129 (Zn3, was InZn3) 3.13 4.71 3.87 3.67 4.00 0.23", "O 90 (InZn3) 3.14 -1.62 -1.80 -1.74 -1.84 0.49", "Zn 32 (4 O) 3.18 -14.8 -18.6 -18.9 -19.5 0.78", "Zn 30 (4 O) 3.21 15.4 17.8 18.2 18.1 0.18", "Zn 55 (4 O) 3.24 24.8 29.5 30.0 30.0 0.23", "O 149 (Zn3) 3.24 4.95 4.50 4.27 4.60 0.42", "O 155 (In2Zn2) 3.29 4.43 4.60 4.36 4.78 0.21", "In 21 (6 O) 3.30 108 124 122 129 0.40", "In 8 (5 O, was 6 O) 3.57 -236 -216 -213 -226 0.94", "In 0 (5 O) 3.64 223 -278 -276 -297 0.84", "In 14 (6 O) 3.89 160 171 171 180 0.77", "O 87 (In2Zn2) 3.91 1.68 1.74 1.64 1.83 0.77"]}, "run_times": ["r²SCAN ground state, with core levels and field gradients, in VASP, 2 runs (156 to 157 atoms): 397 to 563 s each on 16 vCPUs (AMD EPYC, Intel Xeon).", "LAK ground state, with core levels and field gradients, in VASP (157 atoms): 600 s on 16 vCPUs (Intel Xeon).", "HSE06 ground state, with core levels and field gradients, in VASP (157 atoms): 2,190 s on 16 vCPUs (Intel Xeon)."]}